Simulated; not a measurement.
{"formula": "ZnGeAsP", "space_group": "Cc", "property": "infrared spectrum", "method": {"name": "r²SCAN, from the harmonic vibrations at Γ and the Born charges", "program": "dft", "known_error": "In our tests of r²SCAN on 200 measured infrared and Raman lines of 41 crystals, half of the frequencies were within 1.6% and nine in ten within 7%, soft ones worst, but no intensity was compared with a measurement."}, "notes": ["By symmetry, the optical modes are 10A′ + 11A″, seen in both Raman and infrared spectra.", "Only a few kinds of bond are examined in naming a mode's motion, so it may also stretch others.", "The lines are at their harmonic, transverse frequencies. Stability away from Γ wasn't calculated. Intensities are areas, averaged over directions and for a mole of the formula as it's written. A relative one has the largest as 100. Brackets give the direction of the field that is absorbed. Only the main shares of the kinetic energy are given.", "The remaining notes are on the crystal's structure and ground state.", "The gap in r²SCAN is typically 20 to 30% too narrow, by our tests."], "caution": "Some of these results are doubtful; see the notes after them.", "values": {"infrared_active_lines": 21, "strongest_line_cm-1": 341, "its_intensity_km_per_mol": 142, "total_intensity_km_per_mol": 785, "highest_polar_longitudinal_frequency_cm-1": 385, "lines": [{"frequency_cm-1": 86, "symmetry": "A′ (⊥ b)", "relative_intensity": 0, "raman_active": true, "kinetic_energy": "Zn 48%, As 29%, Ge 17%"}, {"frequency_cm-1": 86, "symmetry": "A″ (∥ b)", "relative_intensity": 0, "raman_active": true, "kinetic_energy": "Zn 49%, As 30%"}, {"frequency_cm-1": 113, "symmetry": "A′ (⊥ b)", "relative_intensity": 0, "raman_active": true, "kinetic_energy": "Zn 52%, Ge 28%"}, {"frequency_cm-1": 115, "symmetry": "A″ (∥ b)", "relative_intensity": 0, "raman_active": true, "kinetic_energy": "Zn 58%, Ge 23%"}, {"frequency_cm-1": 126, "symmetry": "A″ (∥ b)", "relative_intensity": 0, "raman_active": true, "kinetic_energy": "Ge 39%, As 29%, Zn 24%"}, {"frequency_cm-1": 128, "symmetry": "A′ (⊥ b)", "relative_intensity": 0, "raman_active": true, "kinetic_energy": "Ge 49%, Zn 21%, As 17%"}, {"frequency_cm-1": 192, "symmetry": "A′ (⊥ b)", "relative_intensity": 8, "raman_active": true, "kinetic_energy": "Zn 63%, Ge 25%"}, {"frequency_cm-1": 192, "symmetry": "A″ (∥ b)", "relative_intensity": 8, "raman_active": true, "kinetic_energy": "Zn 63%, Ge 28%"}, {"frequency_cm-1": 221, "symmetry": "A″ (∥ b)", "relative_intensity": 11, "raman_active": true, "kinetic_energy": "As 71%, Zn 23%"}, {"frequency_cm-1": 232, "symmetry": "A′ (⊥ b)", "relative_intensity": 4, "raman_active": true, "kinetic_energy": "As 59%, Ge 25%"}, {"frequency_cm-1": 234, "symmetry": "A″ (∥ b)", "relative_intensity": 0, "raman_active": true, "kinetic_energy": "Ge 55%, Zn 37%"}, {"frequency_cm-1": 237, "symmetry": "A′ (⊥ b)", "relative_intensity": 42, "raman_active": true, "kinetic_energy": "As 58%, Zn 33%"}, {"frequency_cm-1": 243, "symmetry": "A″ (∥ b)", "relative_intensity": 0, "raman_active": true, "kinetic_energy": "As 64%, Ge 26%"}, {"frequency_cm-1": 267, "symmetry": "A″ (∥ b)", "relative_intensity": 16, "raman_active": true, "kinetic_energy": "Ge 50%, As 47%"}, {"frequency_cm-1": 272, "symmetry": "A′ (⊥ b)", "relative_intensity": 34, "raman_active": true, "kinetic_energy": "As 52%, Ge 47%"}, {"frequency_cm-1": 325, "symmetry": "A″ (∥ b)", "relative_intensity": 54, "raman_active": true, "kinetic_energy": "P 85%", "motion": "stretches Zn–P"}, {"frequency_cm-1": 335, "symmetry": "A′ (⊥ b)", "relative_intensity": 84, "raman_active": true, "kinetic_energy": "P 78%, Zn 18%", "motion": "stretches Zn–P"}, {"frequency_cm-1": 341, "symmetry": "A′ (⊥ b)", "relative_intensity": 100, "raman_active": true, "kinetic_energy": "P 76%, Ge 18%", "motion": "stretches Ge–P and Zn–P"}, {"frequency_cm-1": 358, "symmetry": "A″ (∥ b)", "relative_intensity": 16, "raman_active": true, "kinetic_energy": "P 86%", "motion": "stretches Ge–P"}, {"frequency_cm-1": 366, "symmetry": "A″ (∥ b)", "relative_intensity": 78, "raman_active": true, "kinetic_energy": "P 78%, Ge 17%", "motion": "stretches Ge–P and Zn–P"}, {"frequency_cm-1": 375, "symmetry": "A′ (⊥ b)", "relative_intensity": 96, "raman_active": true, "kinetic_energy": "P 77%, Ge 22%", "motion": "stretches Ge–P"}]}, "structure": {"cell": {"a": 7.87, "b": 7.863, "c": 6.72, "beta": 125.5}, "sites": [["Zn", "4a", 0, 0.1345, 0], ["Ge", "4a", 0.0136, 0.3798, 0.5001], ["As", "4a", 0.1341, 0.1245, 0.7501], ["P", "4a", 0.1317, 0.3781, 0.2505]], "relaxed_in": "r²SCAN", "starting_structure": "a calculated one from the Open Quantum Materials Database"}, "ground_state": {"method": "r²SCAN", "program": "dft", "energy_above_hull_meV_per_atom": 3, "magnetic_order": "none"}, "notes_on_the_results": {"notes": ["The second strongest line, at 375 cm⁻¹, is 96% as strong as the strongest, so a small error could make them change places.", "The Born charges, as means over directions and each element's atoms, are 1.67 for Zn, 1.98 for Ge, −1.61 for As and −2.04 for P."]}, "run_times": {"this_property": ["r²SCAN DFPT Γ-point phonons, permittivity and Born charges with their ground state (8 atoms, 128 k-points, 432-point k-mesh for the density and further k-points of its own for the field's response): 1.7 min on 16 vCPUs (AMD EPYC)."]}}